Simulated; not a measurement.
{"formula": "InSe", "space_group": "R3m", "property": "relaxed structure and ground state", "method": {"name": "BEEF-vdW", "program": "VASP 6.6.1", "in_general": "The crystal is relaxed with density functional theory in VASP, a plane-wave PAW code, using BEEF-vdW, a nonlocal van der Waals functional that was trained on molecules, solids and surfaces, with spin. DFT starts from a learned potential's guess (PET-MAD or PET-OMat) where that lies near the starting structure, and from the starting structure too where the guess goes far. A few collinear magnetic orders are tried wherever a moment survives, and the relaxation keeps the starting symmetry unless such an order lowers it. All this is at 0 K, for perfectly ordered crystals, without zero-point energy, spin–orbit coupling or a Hubbard U. VASP gives the energies, forces and stresses, and our own optimiser moves the atoms and the cell, with the stress corrected for the finite cutoff."}, "structure": {"cell": {"a": 4.128, "c": 26.924}, "sites": [["In", "3a", 0, 0, 0], ["In", "3a", 0, 0, 0.1061], ["Se", "3a", 0, 0, 0.286], ["Se", "3a", 0, 0, 0.4868]], "relaxed_in": "BEEF-vdW", "starting_structure": "a calculated one from the Materials Project", "before_relaxation": {"space_group": "R3m", "cell": {"a": 4.047, "c": 25.826}, "sites": [["In", "3a", 0, 0, 0], ["In", "3a", 0, 0, 0.1085], ["Se", "3a", 0, 0, 0.2845], ["Se", "3a", 0, 0, 0.4906]]}}, "values": {"volume_Å3_per_atom": 33.11, "density_g_per_cm3": 4.86, "formation_energy_eV_per_atom": -0.522, "band_gap_eV": 0.47, "least_direct_gap_eV": 0.47, "magnetic_order": "none"}, "notes_on_the_results": {"notes": ["Relaxed InSe: space group R3m, 4 atoms in the primitive cell, 33.11 Å³ per atom, 4.86 g/cm³", "Neighbours: In1 has 3 Se at 2.70 Å and 1 In at 2.86 Å [InSe₃, with angles of 100°]. In2 has 3 Se at 2.70 Å and 1 In at 2.86 Å [InSe₃, with angles of 100°]. Se1 has 3 In at 2.70 Å. Se2 has 3 In at 2.70 Å.", "The strongest bonds, judged by their lengths, form layers, and the shortest contact between those is Se–Se at 4.29 Å.", "Formation energy: −0.522 eV per atom, from tetragonal In (space group I4/mmm) and trigonal Se (space group P3_121).", "Magnetism: no moments survive from a start with parallel spins.", "Band gap (BEEF-vdW): 0.47 eV, direct, at the zone-boundary point k = (0, 0, 1.5). Here k is in the reciprocal axes of the conventional cell."]}, "run_times": {"this_calculation": ["VASP, BEEF-vdW single point (4 atoms, 49 k-points, spin-polarised, light settings): 17 s on 16 vCPUs (Intel Xeon).", "The learned potential PET-OMat, finite-difference Hessian to precondition DFT's relaxation, 2 runs (4 atoms): 9 to 14 s each on 4 vCPUs (Intel Xeon).", "VASP, BEEF-vdW relaxation, 2 runs (4 atoms): 85 s (49 k-points, 4 steps) and 1.8 min (196 k-points, 3 steps) on 16 vCPUs.", "VASP, BEEF-vdW single point with band energies (4 atoms, 196 k-points, bands at 107 k-points): 65 s on 16 vCPUs (AMD EPYC).", "Together these used 75 vCPU-minutes."]}}